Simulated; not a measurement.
{"material": "amorphous As₃₄S₃₄Se₃₂", "nominal_atomic_percent": {"As": 34.0, "S": 34.0, "Se": 32.0}, "how_its_cells_were_made": "A learned potential (a NEP) cooled 6 melts of about 100 atoms (starting temperature 1200 K) at 0.7 K/ps, under 0.3 GPa, and another, PET-MAD, annealed them. VASP, in r²SCAN+rVV10 without spin, then relaxed each glass's atoms and volume at 0 K. The melts were cooled under a load, which was chosen to bring six trial glasses near their measured densities. So fast a quench leaves more disorder than a real glass has, and the composition may really crystallise or unmix.", "cell": "Number 5 of 6. One cell's values scatter about the glass's.", "atoms_in_the_cell": {"As": 34, "S": 34, "Se": 32}, "structure": {"method": "A learned potential's quench, last relaxed in r²SCAN+rVV10 by our DFT code.", "cubic_cell_side_angstrom": 14.119, "positions_angstrom": {"As": [[11.6, 4.3, 2.25], [0.83, 2.08, 11.12], [1.87, 11.21, 9.7], [5.51, 8.66, 0.57], [3.33, 3.43, 12.76], [1.83, 1.59, 2.33], [11.86, 8.94, 13.6], [8.46, 13.79, 3.3], [5.08, 2.73, 2.11], [13.47, 11.75, 12.11], [10.83, 7.28, 6.84], [9.24, 13.63, 6.93], [3.7, 13.2, 7.38], [1.1, 7.86, 9.11], [4.56, 4.31, 6.34], [12.38, 12.18, 5.63], [6.21, 11.96, 5.68], [10.57, 13.59, 12.75], [3.59, 13.24, 1.21], [11.75, 7.82, 2.93], [5.3, 13.63, 12.31], [1.28, 7.98, 2.94], [11.23, 4.02, 5.6], [7.09, 4.64, 3.92], [5.28, 4.52, 9.57], [14.06, 8.95, 6.29], [6.74, 7.1, 11.69], [11.21, 2.9, 13.43], [1.21, 13.01, 4.78], [10.1, 7.88, 10.58], [9.11, 4.39, 8.1], [10.11, 10.44, 8.18], [9.27, 10.28, 2.85], [1.48, 5.72, 5.88]], "S": [[5.83, 13.82, 7.01], [6.11, 9.78, 3.5], [3.58, 0.33, 3.15], [2.18, 9.14, 10.59], [6.33, 12.97, 3.63], [9.81, 5.86, 5.38], [9.77, 1.21, 13.94], [8.81, 8.82, 1.2], [12.52, 7.27, 0.86], [13.59, 6.7, 5.78], [2.97, 3.53, 2.37], [3.16, 5.5, 11.77], [6.16, 1.48, 11.44], [3.78, 5.44, 8.16], [5.83, 10.66, 1.63], [9.24, 1.11, 9.83], [8.89, 7.24, 12.39], [3.09, 2.13, 10.93], [9.98, 2.66, 6.91], [2.01, 8.67, 7.18], [2.48, 9.87, 3.14], [6.03, 5.88, 5.53], [2.62, 6.61, 4.14], [10.52, 2.95, 3.73], [12.75, 2.8, 0.99], [0.32, 12.0, 6.64], [8.37, 11.89, 8.11], [0.64, 3.79, 4.91], [6.07, 2.63, 4.2], [9.61, 12.64, 4.88], [11.58, 10.04, 2.68], [2.21, 0.68, 0.25], [6.24, 9.16, 10.87], [2.25, 7.15, 0.96]], "Se": [[8.82, 3.25, 10.25], [13.94, 1.78, 7.49], [0.94, 5.36, 11.86], [9.33, 7.3, 2.72], [10.01, 10.3, 10.61], [6.98, 6.3, 9.43], [6.04, 3.05, 7.8], [12.88, 13.66, 13.49], [9.89, 4.47, 0.58], [5.83, 13.94, 0.48], [4.15, 11.93, 9.4], [11.21, 0.6, 10.68], [3.86, 11.43, 5.68], [8.83, 8.51, 7.44], [1.72, 2.29, 6.07], [13.14, 9.06, 8.56], [14.0, 10.06, 13.71], [5.79, 3.05, 12.9], [11.55, 13.42, 7.54], [5.94, 5.01, 1.77], [13.15, 13.88, 4.08], [1.63, 12.46, 11.76], [0.87, 11.42, 2.95], [12.24, 7.53, 11.65], [3.13, 8.8, 14.01], [0.61, 0.5, 9.25], [6.81, 10.44, 12.65], [0.28, 4.11, 9.94], [7.31, 12.48, 11.6], [9.32, 12.35, 1.57], [5.47, 7.68, 2.77], [11.22, 5.58, 8.53]]}}, "density": {"method": "The volume that VASP's r²SCAN+rVV10 gave after the learned potential's quench.", "known_error": "It was about 4% under the measured density in 32 chalcogenide glasses and films.", "g_per_cm3": 3.64}, "thermal_conductivity": {"method": "Calculated by the harmonic theory of Allen and Feldman, in r²SCAN+rVV10 without spin, by our plane-wave PAW DFT code. That relaxed the cell's atoms again at its volume, to 0.003 eV/Å, and found its force constants by perturbation theory, at 300 eV and Γ. They were interpolated to 4×4×4 wavevectors, with the long-ranged forces of the Born charges. A mode's diffusivity sums its couplings to the others by the heat flux, and we gave that sum's delta function a Gaussian's standard deviation of 0.48 meV, which is four spacings of the lower half of the modes. The modes have Bose–Einstein statistics, and the structure is frozen at every temperature. Anharmonicity, the long free paths of sound waves, any electrons' heat and a film's interfaces are left out.", "known_error": "It usually reads low, and it failed its check on changes. For about 35 chalcogenide glasses and films at room temperature, it gave a median of about 0.75 of the measured value, and 0.6 to 1.15 for eight in ten. Most bulk selenides read about 0.7, as did Ge₂Sb₂Te₅, the best-measured film, while one laboratory's films and two Te-rich glasses mostly read high. It followed the changes among bulk Ge–Ga–Se glasses, but among like tellurides it did worse than assuming none. Other temperatures are unchecked, and many such glasses soften or crystallise below 600 K.", "cautions": ["Some of these results are doubtful; see the notes after them."], "at_300_k_w_per_m_k": 0.147, "along_x_y_and_z_at_300_k_w_per_m_k": [0.126, 0.15, 0.164], "by_temperature_w_per_m_k": {"100 K": 0.131, "150 K": 0.139, "200 K": 0.143, "250 K": 0.145, "300 K": 0.147, "400 K": 0.148, "500 K": 0.149, "600 K": 0.149}, "notes_on_the_results": {"cautions": ["In this cell, some interpolated modes away from Γ are imaginary, and are left out."]}}, "dielectric_response": {"method": "Perturbation theory in r²SCAN+rVV10 by our DFT code, on one shifted k-point, with the ions' part from the harmonic modes at Γ. One soft mode can dominate that part in a cell.", "known_error": "These weren't checked against measurements, and defect levels in a quenched cell's gap can inflate them. In 99 chalcogenide cells the electronic constant was a median 6% above that of a method in VASP, and the static one 9%.", "electronic_dielectric_constant": 6.77, "static_dielectric_constant": 9.47, "mean_born_charges_e": {"As": 1.84, "S": -1.17, "Se": -0.71}}, "run_times": ["r²SCAN+rVV10 relaxation, perturbation theory with a field and Allen–Feldman sums in our DFT code (100 atoms): 768 s on 16 vCPUs (AMD EPYC)."]}